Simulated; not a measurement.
{"formula": "C4H6N2O4", "space_group": "P-1", "property": "band gap under pressure", "method": {"name": "r²SCAN+rVV10, from cells of slightly less and more volume with the shape and atoms relaxed, at 0 K", "program": "dft", "known_error": "In our tests of r²SCAN on nine mostly stiff crystals without moments, the gap's dE/d ln V was on average 1.0 eV from the measured one and its dE/dP 7 meV per GPa, though a soft crystal's error per GPa can be many times that."}, "notes": ["Its molecules, chains or layers are only weakly bound to one another, so the modulus, and any slope per GPa, is rough.", "The remaining notes are on the crystal's structure and ground state.", "In a crystal of molecules, the gap in r²SCAN+rVV10 was typically 35 to 45% narrower than by G₀W₀ in our tests."], "caution": "Some of these results are doubtful; see the notes after them.", "values": {"gap_slope_with_pressure_meV_per_GPa": -54.8, "gap_slope_with_log_volume_eV": 0.99, "least_direct_gap_slope_with_log_volume_eV": 0.89, "hydrostatic_bulk_modulus_GPa": 18.1}, "structure": {"cell": {"a": 5.39, "b": 7, "c": 8.093, "alpha": 69.3, "beta": 87.58, "gamma": 73.84}, "sites": [["C", "2i", 0.0056, 0.3929, 0.249], ["C", "2i", 0.092, 0.5955, 0.2068], ["C", "2i", 0.3358, 0.7574, 0.5885], ["C", "2i", 0.382, 0.783, 0.0648], ["H", "2i", 0.0926, 0.9446, 0.7027], ["H", "2i", 0.2275, 0.9203, 0.9868], ["H", "2i", 0.268, 0.4776, 0.6064], ["H", "2i", 0.3402, 0.0472, 0.5906], ["H", "2i", 0.4313, 0.8045, 0.185], ["H", "2i", 0.4517, 0.2443, 0.0131], ["O", "2i", 0.0218, 0.2615, 0.7431], ["O", "2i", 0.1099, 0.2537, 0.1905], ["O", "2i", 0.2954, 0.5927, 0.1115], ["O", "2i", 0.4734, 0.277, 0.4996], ["N", "2i", 0.1986, 0.6047, 0.6466], ["N", "2i", 0.252, 0.928, 0.6328]], "relaxed_in": "r²SCAN+rVV10", "starting_structure": "a measured one from the Crystallography Open Database"}, "ground_state": {"method": "r²SCAN+rVV10", "program": "dft", "energy_above_hull_meV_per_atom": 151, "band_gap_eV": 3.44, "magnetic_order": "none"}, "notes_on_the_results": {"notes": ["With 2% less and more volume (steps of 0.02 in ln V), and the shape and atoms relaxed, the pressure changes by +0.39 and −0.33 GPa, which is a bulk modulus of 18.1 GPa. Each 1% of volume changes a by 0.33%, b by 0.20% and c by 0.36%, and the angles too.", "The r²SCAN+rVV10 gap changes by −20 meV when squeezed and by +19 meV when stretched, so dE/d ln V is 0.99 eV and dE/dP is −54.8 meV per GPa.", "The least direct gap changes by −18 meV when squeezed and by +18 meV when stretched, so its dE/d ln V is 0.89 eV and its dE/dP is −49.4 meV per GPa.", "A slope of under 1 eV in the volume is within the method's error, so even its sign is unsure.", "The remaining notes are on the crystal's structure and ground state.", "Its volume ends 6% smaller than in the measured structure from which it began. The calculation leaves out thermal and zero-point expansion."]}, "run_times": {"this_property": ["r²SCAN+rVV10 relaxation in a fixed cell, 11 runs (32 atoms, 140 k-points): from 14 s (5 steps) to 42 s (8 steps) on 16 vCPUs, summing to 4.8 min.", "r²SCAN+rVV10 single point with band energies, 3 runs (32 atoms, 45 k-points, bands at 85 k-points): 6 to 11 s each on 16 vCPUs, summing to 28 s.", "Together these used 83 vCPU-minutes."]}}